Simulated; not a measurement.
{"formula": "La2CoNiSi4", "space_group": "Amm2", "property": "electron–phonon coupling and superconductivity", "method": {"name": "An attempt at harmonic phonons and their coupling to the electrons by linear response in r²SCAN, without spin–orbit coupling, and then at the isotropic Eliashberg equations, with an assumed μ* of 0.13, the conventional value (arXiv:cond-mat/9604124), which we take at the phonons' root mean square energy", "program": "dft", "known_error": "In our tests on 39 superconductors it gave 0.3 to 5.5 times the measured transition temperature, and typically 1.3 times, on 20 its λ was typically 1.5 times the value inferred from experiment, and a few metals that hardly superconduct, or don't, got transitions of up to 12 K."}, "notes": ["The remaining notes are on the crystal's structure and ground state.", "r²SCAN puts the magnetic metals Cr, Fe and Co too low in energy beside many of their compounds, so one that has been made can seem unstable, most of all where that element is among its competing phases."], "caution": "Some of these results are doubtful; see the notes after them.", "structure": {"cell": {"a": 4.093, "b": 4.234, "c": 16.591}, "sites": [["La", "2a", 0, 0, 0], ["La", "2b", 0.5, 0, 0.2163], ["Co", "2a", 0, 0, 0.7903], ["Ni", "2b", 0.5, 0, 0.4267], ["Si", "2a", 0, 0, 0.3573], ["Si", "2a", 0, 0, 0.6512], ["Si", "2b", 0.5, 0, 0.567], ["Si", "2b", 0.5, 0, 0.857]], "relaxed_in": "r²SCAN", "starting_structure": "a calculated one from the Open Quantum Materials Database"}, "values": {"electron_phonon_coupling_lambda": null, "superconducting_temperature_K": null}, "ground_state": {"method": "r²SCAN", "program": "dft", "energy_above_hull_meV_per_atom": 18, "magnetic_order": "antiferromagnetic", "kind_of_order_is_decided_in_this_method": false}, "notes_on_the_results": {"notes": ["No value is given. The ground state has moments, which a run in PBEsol didn't keep, and this calculation is of the crystal without them.", "The run's numbers follow all the same. They may be far off.", "The DFT code relaxed the crystal again in r²SCAN, where its volume is 0.1% smaller. Linear response gave its harmonic phonons and their coupling to the electrons, on a mesh that stands for a supercell 12 Å wide. The electrons' smearing of 0.4 eV, with which the phonons were calculated, can hide a weak charge-density wave. For the sums over the Fermi surface, the phonons and their coupling were interpolated onto a much denser mesh.", "Coupling: λ = 0.43, with 0.47 states per eV per atom at r²SCAN's Fermi level. The phonons that couple have a logarithmic mean of 20.0 meV and a root mean square of 24.6 meV, so λ⟨ω²⟩ = 260 meV². That product goes inversely as the mass of the atoms that move, so it weighs light atoms most, and compares the strength of scattering only between crystals of like masses. The highest phonon is 45.4 meV.", "Phonons under 18.8 meV give half of λ. By wavevector, the 45% of the zone that couples most strongly gives half. The three lowest of the 24 branches give 22%. By the atoms that move, La gives 0.13, Co gives 0.06, Ni gives 0.06 and Si gives 0.19.", "Transition: the isotropic Eliashberg equations give 0.62 K with an assumed repulsion of μ* = 0.13 at the phonons' root mean square energy, 1.3 K with 0.10 and 0.24 K with 0.16. McMillan's formula gives 0.72 K, and Allen and Dynes's 0.74 K.", "The anisotropic equations, which let the gap vary over the Fermi surface as it can in a clean crystal, and follow the density of states away from the Fermi level, give 0.69 K. At a quarter of that temperature, the middle 90% of the states at the Fermi level have gaps of 0.074 to 0.122 meV, a spread of 48% of their mean. With a transition under 1 K, that spread is unsure, and isn't among the values.", "The coupling makes the electrons 1 + λ = 1.43 times as heavy, and with that their heat capacity over the temperature is γ = 12.66 mJ/(mol K²) per formula unit. The bands alone give a plasma energy of E = 4.1 eV and a Fermi speed of v = 0.50 × 10⁶ m/s, in the mean over directions. Without defects, the London penetration depth is then ħc√(1 + λ)/E = 57 nm. Mitrović's fit gives a superconducting gap of Δ = 0.0942 meV for the isotropic transition, and so a coherence length of ħv/(πΔ(1 + λ)) = 779 nm.", "With an eighth of the points on the mesh for the Fermi surface, λ comes out within 1%, and the transition within 0.1 K. The full mesh's density of states is within 3% of the converged one. The phonons' own mesh wasn't refined. The phonons were calculated directly at none of the wavevectors that would double the primitive cell, so an instability there could be missed.", "The remaining notes are on the crystal's structure and ground state.", "The magnetic order is undecided, since the lowest states are too close to rank with confidence. Only some starts reach its moments, and DFT often gives such a metal moments that the real one lacks, so this one's may not be real."]}, "run_times": {"this_property": ["r²SCAN single point, 2 runs (8 atoms): 10 s (64 k-points) and 43 s (576 k-points) on 4 vCPUs (Intel Xeon).", "r²SCAN relaxation (8 atoms, 270 k-points, 4 steps): 13 s on 16 vCPUs (Intel Xeon).", "r²SCAN DFPT electron–phonon coupling with its ground state, Boltzmann resistivity and Eliashberg equations (8 atoms, 405 k-points, 15-point q-mesh, 7,680-point fine k- and q-mesh): 39 min on 60 vCPUs (Intel Xeon).", "Together these used 39 vCPU-hours."]}}